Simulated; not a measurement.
{"step": "AlHF2* → AlHF* + F*", "face": "RhAl(110)", "about": "Part of a network of reactions for the thermal atomic layer deposition of RhAl on itself. The slab was cut from the crystal at rev-vdW-DF2's lattice (a = 2.990 Å), and is 6.4 Å thick, with its lowest 50% of atoms held and Al and Rh outermost. In rev-vdW-DF2 it had the lowest surface energy of 8 endings of 5 low-index faces that aren't polar, each in its smallest cell, at chemical potentials midway between those of the film's equilibria with its two neighbouring solids. In rev-vdW-DF2's tests of this slab with Cl, CO and an adatom, a finer k-mesh than the energies' moved an energy of adsorption by up to 0.04 eV (2.3%), a wider cell (where the site was the same) by 0.009 eV (0.5%), and more held layers by 0.06 eV (3.7%), where the percentages are of those energies' mean size.", "method": "Plane-wave PAW DFT in our DFT code. rev-vdW-DF2 made the structures and vibrations, from starts that learned potentials proposed, and r²SCAN+rVV10, optB88-vdW and RPBE are single points on those structures. optB88-vdW is close kin to rev-vdW-DF2, so their agreement shows little, and RPBE has no dispersion, so it binds large fragments too weakly. A star marks what is adsorbed. Each fragment is alone in its cell on a clean face, where a film that grows is crowded and rough. Energies are electronic, with no zero-point energy unless they say so. The slab is Al32Rh32, with its lowest 32 atoms held, in a cell of 1.01 nm² by 22.5 Å, with a dipole correction. Its k-mesh is 2×2 shifted for structures and 3×3 for energies, which are extrapolated from a Gaussian smearing of 0.2 eV. Each energy had a search for lower electronic states. rev-vdW-DF2's also tested for a magnet, and the other methods have spin only where it found one. Wavenumbers are with the slab held still, so by the reduced mass the stretch of a bond to one of its atoms is too low, by up to about half where that atom is much the lighter. Reactants and products are each at their lowest found, and apart, from runs that aren't among those timed here. Free molecules and solids were relaxed in rev-vdW-DF2 too, in cells and meshes of their own, and each method has one cutoff for them and the slab. Atoms count as bonded within 1.22 times the sum of their covalent radii plus 0.1 Å, and hollows of different stacking aren't told apart.", "search": "The learned potential PET-MAD began 18 scans and 40 guesses with the bonds half made, and refined the lowest, which it also tried at 24 other places. Another learned potential climbed from 32 copies of the lowest tops. DFT tried 4 of the lowest paths, and a lower one may exist. Moves between sites and conformers are taken to be faster than the step. One calculator jumped between all these structures, which is the likely cause of any warning on its trajectory's energy.", "known_errors": ["Against 15 barriers of small molecules on Ru, Rh, Ir and NiAl, derived from measurements (three are those of functionals that match molecular beams, one of them RPBE), the mean absolute error was 0.41 eV (46% of the mean size) in rev-vdW-DF2, 0.50 (55%) in r²SCAN+rVV10, 0.35 (39%) in optB88-vdW and 0.16 (18%) in RPBE. On average rev-vdW-DF2 put the 7 from the gas 0.56 eV (77%) too low, the 5 splittings on the surface 0.29 eV (31%) too low and the 3 recombinations 0.28 eV (22%) too high. In rev-vdW-DF2, 29 differences between them of over 0.2 eV (0.87 on average) were 58% off, and 86% had the right sign. So rev-vdW-DF2 missed our pass mark (0.2 eV and 25%, with differences under 50% off and 85% right in sign). RPBE met it. Trends between faces are barely tested. No measured case had a halogen, a precursor or a large ligand, or was on Mo or a silicide.", "In all 26 whole reactions that were checked against tabulated enthalpies (of metal halides, carbonyls and RuO₄), all four methods put the way from the gaseous precursor to the film too far uphill, by a mean 1.6 to 1.9 eV a molecule (47% to 57% of the mean size). Their spread doesn't show this error, and how it's shared among the steps is unknown.", "A random 162 steps were searched again on PET-MAD alone, about three times as hard and from another seed. In rev-vdW-DF2 its top was over 0.1 eV lower (about 14% of a typical barrier) in 24, and that much higher in 11. Only 10 of the lower ones were converged saddles that lead to the products, and those were at most 0.5 eV lower.", "As a test of the program alone, VASP made r²SCAN+rVV10 single points on the same structures for 1099 steps of smaller fragments without spin. Its barriers differed from our DFT code's by a mean 0.004 eV (0.6% of their mean size), and by at most 0.03."], "outcome": "The top is a saddle that was converged on DFT's forces, with a negative curvature along its mode. DFT relaxations from its two sides gave the structures before and after it. Those could stop at 0.05 eV/Å, so either may be a shelf and no true minimum.", "top_above_the_reactants_eV": {"rev-vdW-DF2": 1.04, "r²SCAN+rVV10": 1.09, "optB88-vdW": 1.07, "RPBE": 1.1, "range": "0.06 eV, 6% of their mean size (0.05 eV without RPBE)"}, "top_above_the_free_molecule_eV": {"rev-vdW-DF2": -1.58, "r²SCAN+rVV10": -1.94, "optB88-vdW": -1.49, "RPBE": -0.93, "range": "1.01 eV, 68% of their mean size (0.45 eV without RPBE)", "signs": "agree"}, "reaction_energy_eV": {"rev-vdW-DF2": 0.82, "r²SCAN+rVV10": 0.87, "optB88-vdW": 0.83, "RPBE": 0.73, "range": "0.14 eV, 17% of their mean size (0.05 eV without RPBE)", "signs": "agree"}, "rates": {"about": "By transition-state theory, at kT/h over the highest in free energy of the top and the two sides, with no tunnelling, diffusion or count of equivalent paths. Where two fragments meet, a constant is per site, and is to be multiplied by both coverages. The adsorbate's atoms vibrate harmonically on a rigid slab, with imaginary modes and those under 50 cm⁻¹ raised to that, which understates the entropy of what is loosely bound.", "°C": [200, 300, 400], "forward": {"rev-vdW-DF2_zero_point_change_to_the_top_eV": -0.04, "rev-vdW-DF2_prefactor_over_the_top_at_300_°C_per_s": "1.2e+13", "log10_rate_constant_per_s": {"rev-vdW-DF2": [2.4, 4.3, 5.7], "r²SCAN+rVV10": [1.9, 3.9, 5.3], "optB88-vdW": [2.1, 4.1, 5.4], "RPBE": [1.8, 3.8, 5.2], "range": [0.6, 0.5, 0.5], "range_without_RPBE": [0.5, 0.4, 0.4]}}, "backward": {"rev-vdW-DF2_zero_point_change_to_the_top_eV": -0.01, "rev-vdW-DF2_prefactor_over_the_top_at_300_°C_per_s": "7.9e+11", "log10_rate_constant_per_s": {"rev-vdW-DF2": [9.6, 10.0, 10.3], "r²SCAN+rVV10": [9.6, 10.0, 10.3], "optB88-vdW": [9.4, 9.8, 10.1], "RPBE": [8.0, 8.7, 9.2], "range": [1.6, 1.3, 1.1], "range_without_RPBE": [0.2, 0.2, 0.2]}}, "from_the_gas": {"about": "Of an ideal gas that is trapped at every collision, and then either leaves or takes this step, on 15 sites a nm².", "collisions_per_site_and_s_at_10_Pa": [9900.0, 9000.0, 8300.0], "log10_chance_per_collision": {"rev-vdW-DF2": [0.0, 0.0, 0.0], "r²SCAN+rVV10": [0.0, 0.0, 0.0], "optB88-vdW": [0.0, 0.0, 0.0], "RPBE": [0.0, 0.0, 0.0], "range": [0.0, 0.0, 0.0], "range_without_RPBE": [0.0, 0.0, 0.0]}}}, "in_rev-vdW-DF2": {"apart": {"AlHF2*": "Al to 2 Al and 2 Rh; F to 1 Al; H to 1 Rh", "AlHF*": "Al to 2 Al and 2 Rh; H to 1 Rh", "F*": "F to 1 Al"}, "along_the_path": {"before": {"eV_against_the_top_on_the_structures_mesh": -1.07, "parting_Al1–F2_Å": 1.81, "bonded": "Al to 2 Al and 2 Rh; F to 1 Al; H to 1 Rh"}, "top": {"eV_against_the_top_on_the_structures_mesh": 0.0, "parting_Al1–F2_Å": 3.05, "bonded": "Al to 2 Al and 2 Rh; F to 2 Al and 1 Rh; H to 1 Rh"}, "after": {"eV_against_the_top_on_the_structures_mesh": -0.21, "parting_Al1–F2_Å": 3.85, "bonded": "Al to 2 Al and 2 Rh; F to 1 Al; H to 1 Rh"}}, "at_the_top": {"bonds_to_the_slab_Å": {"Al1–Rh(s)": [2.39, 2.47], "Al1–Al(s)": [2.87, 2.95], "F2–Al(s)": [1.97, 2.07], "F2–Rh(s)": [2.39], "H4–Rh(s)": [1.64]}, "own_bonds_Å": {"Al1–F3": 1.66}, "bader_charge_e": -0.08, "bader_charges_e": {"Al1": 1.95, "F2": -0.92, "F3": -0.87, "H4": -0.24}, "work_function_eV": {"clean": 5.05, "with_it": 5.4}, "d_band_centre_of_the_bonded_atoms_when_clean_eV": -1.61, "largest_move_of_a_slab_atom_Å": 0.21, "wavenumbers_cm-1": "48i 62 95 175 182 202 235 246 309 500 834 1769", "structure_Å": "Al1 0.00 0.00 1.84; F2 2.96 -0.58 1.36; F3 -0.02 0.04 3.49; H4 -1.15 -1.71 1.60; Al(s) -1.81 1.12 -0.09; Al(s) 1.82 -1.42 -0.01; Rh(s) -0.84 -1.44 0.02; Rh(s) 0.78 1.05 -0.16; Al(s) 3.39 1.00 0.10; Rh(s) 4.47 -1.52 -0.23"}}, "notes": ["No barrier was sought between the gas and its adsorbed state."], "doubts": ["Some of these results are doubtful; see the notes after them."], "notes_on_the_results": {"doubts": ["AlHF* is 0.53 eV higher in rev-vdW-DF2 in the lowest pose found with no bond past the usual limit."]}, "run_times": ["a search for a fragment's poses with the learned potential PET-MAD (68 atoms): 226 s on 16 vCPUs (AMD EPYC).", "a search for a step's saddles with the learned potential PET-MAD (68 atoms): 907 s on 16 vCPUs (Intel Xeon).", "rev-vdW-DF2 search for a saddle and its ends in our DFT code, with the learned potential PET-MAD choosing the steps, 2 runs (68 atoms): 234 to 680 s each on 16 vCPUs (AMD EPYC, Intel Xeon).", "rev-vdW-DF2 relaxation of a slab in our DFT code (64 atoms): 21 s on 16 vCPUs (AMD EPYC).", "rev-vdW-DF2 single point on a slab in our DFT code, with a search for lower electronic states, 3 runs (64 to 68 atoms): 12 to 398 s each on 16 vCPUs (AMD EPYC, Intel Xeon).", "r²SCAN+rVV10 single point on a slab in our DFT code, with a search for lower electronic states, 2 runs (64 to 68 atoms): 55 to 86 s each on 16 vCPUs (AMD EPYC).", "optB88-vdW single point on a slab in our DFT code, with a search for lower electronic states, 2 runs (64 to 68 atoms): 19 to 469 s each on 16 vCPUs (AMD EPYC, Intel Xeon).", "RPBE single point on a slab in our DFT code, with a search for lower electronic states, 2 runs (64 to 68 atoms): 16 to 44 s each on 16 vCPUs (AMD EPYC).", "searches for saddles and their ends with a learned potential, and not DFT (68 atoms): 15 s on one shared H100.", "rev-vdW-DF2 force constants of an adsorbate by finite differences in our DFT code (68 atoms): 178 s on 16 vCPUs (AMD EPYC)."]}